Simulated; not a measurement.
{"formula": "Cs3Zn2CoF9", "space_group": "R-3m", "property": "magnetic ground state among collinear orders", "method": {"name": "r²SCAN+U (U = 2.3 eV on Co)", "program": "dft", "known_error": "On oxides and halides with a U in our tests, it told rightly whether a magnet has a net moment or is an antiferromagnet in 158 of 184, missed measured ordered moments by 0.3 μB on average, and gave an order to 10 of 11 that really have none. Its competing phases and elements may have used any of our builds. Put on one zero, their energies agreed within 0.13 meV per atom in nine of ten, but about one magnetic run in fifty ended in another state."}, "notes": ["The moments are spins alone, and a site's is that within a sphere whose radius is about 0.4 of its atom's shortest bond.", "A label such as F2 counts that element's sites, in the structure's order.", "In our tests on five chlorides and bromides, the gap in r²SCAN with a U was up to 1.5 eV too narrow. We have tested no fluoride, whose gap may be several eV too narrow."], "caution": "Some of these results are doubtful; see the notes after them.", "values": {"magnetic_order": "ferromagnetic", "kind_of_order_is_decided_in_this_method": false, "net_moment_μB_per_formula_unit": 3.0, "magnetisation_T": 0.14, "site_moments_μB": {"Co": 2.63, "F2": 0.03}}, "structure": {"cell": {"a": 6.18, "c": 22.492}, "sites": [["Cs", "3a", 0, 0, 0], ["Cs", "6c", 0, 0, 0.2131], ["Zn", "6c", 0, 0, 0.3775], ["Co", "3b", 0, 0, 0.5], ["F", "9e", 0.5, 0, 0], ["F", "18h", 0.1437, 0.8563, 0.56]], "relaxed_in": "r²SCAN+U (U = 2.3 eV on Co)", "starting_structure": "a calculated one, made by putting other elements into a structure from the Materials Project or the Crystallography Open Database and relaxing it with the learned potential PET-OMat"}, "ground_state": {"method": "r²SCAN+U", "program": "dft", "energy_above_hull_meV_per_atom": 8}, "notes_on_the_results": {"notes": ["The lowest orders that were compared lie within 1 meV per magnetic atom of each other, so in this method the crystal would order only below about 10 K, if at all, unless other pairs of spins couple more strongly.", "The magnetic order is undecided, since the lowest states are too close to rank with confidence. One of them has opposed spins and no net moment, and the values are for another.", "This is the lowest state found from five collinear starts. With the full k-points, and relaxed only where that promised a gain, the best other state, in which the share of Co–Co pairs that are opposed is 2/3 at 6.18 Å and 1/3 at 8.30 Å, lies within 0.1 meV per Co of it. The gap depends on the order: in r²SCAN+U and on the same k-points, another state, with opposed spins and no net moment, has a gap that is 0.05 eV wider.", "The electrons with a U may settle in several states, and this is the lowest that a search found in this cell."]}}